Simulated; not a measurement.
{"formula": "AcUZrO6", "space_group": "P-31c", "property": "magnetic ground state among collinear orders", "method": {"name": "r²SCAN+U (U = 1 eV on uranium)", "program": "dft", "known_error": "On oxides and halides of Ce and uranium we have tested it on only two measured magnets, which are too few to give its error."}, "notes": ["The moments are spins alone, and a site's is that within a sphere whose radius is about 0.4 of its atom's shortest bond.", "The values with spin–orbit coupling rest on a further run, with no atom moved and the spins started along c. All the others leave it out. A small change in an actinide's spin doesn't show that the coupling matters little.", "The moments on uranium are the spins alone, without the orbital moment, which opposes the spin and is usually as large or larger. The real moments on uranium, and their order, may be quite different, or they may vanish.", "In our tests on UO₂, CeO₂ and CeF₃, the gap in r²SCAN+U was about 1 to 3 eV too narrow (against the measured gaps in Chen and Kaltsoyannis, J. Phys. Chem. C 126, 11426, 2022; Lukens et al., Chemical Science, 2023; and Itoh et al., Journal of Luminescence, 2009).", "With spin–orbit coupling a gap in r²SCAN+U is usually too narrow, so it needn't be nearer the real one than the gap without."], "caution": "Some of these results are doubtful; see the notes after them.", "values": {"magnetic_order": "ferromagnetic", "kind_of_order_is_decided_in_this_method": false, "net_moment_μB_per_formula_unit": 1.0, "magnetisation_T": 0.079, "site_moments_μB": {"U": 0.9}, "with_spin_orbit": {"sizes_of_spin_moments_μB": {"U": 0.83}, "net_spin_moment_μB_per_formula_unit": 0.94}, "without_it_on_the_same_k_points": {"sizes_of_spin_moments_μB": {"U": 0.9}, "net_spin_moment_μB_per_formula_unit": 1.0}, "list_of_orders": [{"order": "parallel spins", "energy_meV_per_magnetic_atom": 0}, {"order": "spins opposed in none of the U–U pairs at 5.72 Å and half at 6.15 Å", "energy_meV_per_magnetic_atom": 0.0}, {"order": "spins opposed in none of the U–U pairs at 5.72 Å and all at 6.15 Å", "energy_meV_per_magnetic_atom": 0.1}, {"order": "spins opposed in 2/3 of the U–U pairs at 5.72 Å and 1/3 at 6.15 Å", "energy_meV_per_magnetic_atom": 0.2}]}, "structure": {"cell": {"a": 5.715, "c": 10.375}, "sites": [["Ac", "2b", 0, 0, 0], ["U", "2c", "1/3", "2/3", 0.25], ["Zr", "2d", "2/3", "1/3", 0.25], ["O", "12i", 0.0059, 0.3686, 0.6429]], "relaxed_in": "r²SCAN+U (U = 1 eV on uranium)", "starting_structure": "a calculated one from the Alexandria database"}, "ground_state": {"method": "r²SCAN+U", "program": "dft", "energy_above_hull_meV_per_atom": 64}, "notes_on_the_results": {"notes": ["By their coarse meshes of k-points, the list's energies can be several meV off.", "The lowest orders that were compared lie within 1 meV per magnetic atom of each other, so in this method the crystal would order only below about 10 K, if at all, unless other pairs of spins couple more strongly.", "The magnetic order is undecided, since the lowest states are too close to rank with confidence. One of them has opposed spins and no net moment, and the values are for another.", "This is the lowest state found from seven collinear starts. The list's distances and energies, per U, are from rougher runs with fewer k-points, on the structure relaxed from parallel spins. The list leaves out further states, from +0.2 up.", "The electrons with a U may settle in several states, and this is the lowest that a search found in this cell."]}}